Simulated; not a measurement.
{"formula": "Y3IrPtAl2Sn2", "space_group": "Amm2", "property": "orbital make-up of the electronic states", "method": {"name": "r²SCAN, with Löwdin's projections of the states", "program": "our DFT code", "known_error": "In our tests on 61 crystals, our DFT code and VASP agreed within 0.05 eV on a centre and 1 point on a share nine times in ten, but another choice of orbitals often changes a share by 10 to 60% of itself, and typically moves a centre by 0.1 eV, or by 0.3 for an early metal's d and 0.7 for a metal's p."}, "notes": ["Our DFT code projects the states on free atoms' orbitals, made orthogonal by Löwdin's method, and our own script averages over energy, so counts and shares are approximate.", "A shell's centre is the mean energy of the middle 80% of its filled states, over all its element's atoms, and its marks are the means around their 10% and 90% points. Its count includes its share of the bonds, so a formally empty shell has one too.", "Energies are from the Fermi level, and states are counted down to −12 eV, or −17 for Y 4d, Al 3p, Sn 5s and Sn 5p. A shell may have gaps between its marks, so its centre is a mean and needn't be a level. Weight in a distant band can pull a mark far out, and the centre too.", "Densities of states are of both spins, and are converged to about 5%, except beside narrow peaks and in dips. Those at the Fermi level are averaged over about 0.1 eV, so beside a steep edge they take in its tail.", "The rest of the states lies in shells that aren't named, such as most elements' outer s, or in no orbital, as between the atoms. Most metals' empty p shells aren't projected on, so their neighbours' counts and shares take in part of that weight.", "The d shell of Y is wide enough to take in part of the neighbours' states, so its weight in the filled states and at the Fermi level can be too high.", "These states are calculated without spin–orbit coupling, which would split Ir 5d, Pt 5d and Sn 5p."], "structure": {"cell": {"a": 4.399, "b": 12.196, "c": 7.259}, "sites": [["Y", "2a", 0, 0, 0], ["Y", "4d", 0, 0.1875, 0.3911], ["Ir", "2a", 0, 0, 0.6308], ["Pt", "2b", 0.5, 0, 0.3531], ["Al", "4e", 0.5, 0.1076, 0.6848], ["Sn", "4e", 0.5, 0.1683, 0.0897]], "relaxed_in": "r²SCAN", "starting_structure": "a calculated one from the Open Quantum Materials Database"}, "values": {"filled_shells": {"Y 4d": {"electrons_per_atom": 2.1, "centre_eV": -2.32, "lower_mark_eV": -6.2, "upper_mark_eV": -0.4}, "Ir 5d": {"electrons_per_atom": 8.1, "centre_eV": -2.62, "lower_mark_eV": -4.3, "upper_mark_eV": -1.3}, "Pt 5d": {"electrons_per_atom": 9.0, "centre_eV": -3.16, "lower_mark_eV": -4.5, "upper_mark_eV": -1.4}, "Al 3p": {"electrons_per_atom": 2.2, "centre_eV": -3.33, "lower_mark_eV": -7.4, "upper_mark_eV": -0.7}, "Sn 5s": {"electrons_per_atom": 1.3, "centre_eV": -7.75, "lower_mark_eV": -9.0, "upper_mark_eV": -3.7}, "Sn 5p": {"electrons_per_atom": 3.0, "centre_eV": -2.45, "lower_mark_eV": -5.1, "upper_mark_eV": -0.7}}, "states_at_the_fermi_level_per_eV_per_atom": 0.39, "mean_states_per_eV_per_atom_in_ranges_from_the_fermi_level": {"−1.5 to 0 eV": 0.59, "−0.3 to 0 eV": 0.49, "0 to 0.3 eV": 0.32, "0 to 1.5 eV": 0.31}, "shares_at_the_fermi_level_percent": {"Y 4d": 42, "Al 3p": 13, "Sn 5p": 13, "Ir 5d": 8, "Pt 5d": 7, "Sn 5s": 1, "the rest": 17}, "states_at_the_fermi_level_per_eV_per_atom_of_its_element": {"Y 4d": 0.49, "Ir 5d": 0.26, "Pt 5d": 0.23, "Al 3p": 0.23, "Sn 5s": 0.017, "Sn 5p": 0.23}}, "ground_state": {"method": "r²SCAN", "program": "our DFT code", "energy_above_hull_meV_per_atom": 99, "magnetic_order": "none"}, "notes_on_the_results": {"notes": ["Within 1.5 eV of the Fermi level the density of states, per eV and atom and averaged over about 0.1 eV, is highest (0.73) at the lower end of that range. Within 1.5 eV of the Fermi level it is lowest (0.23) at +0.90 eV."]}, "run_times": {"this_property": ["Our DFT code, r²SCAN single point with density of states (9 atoms, 288 k-points, 1,815-point k-mesh for the density of states): 44 s on 16 vCPUs (AMD EPYC)."]}}